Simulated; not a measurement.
{"formula": "La2CoCu2", "space_group": "C2/m", "property": "magnetic moments under pressure", "method": {"name": "r²SCAN, from cells of slightly less and more volume with the shape and atoms relaxed, at 0 K", "program": "dft", "known_error": "In our tests of r²SCAN on three strongly magnetic metals, the net moment's fall with pressure was within 12% of the measured one in two of them, but three times too small in YFe₂, and in 29 crystals whose d ln m/d ln V was 1 or more, another meta-GGA found no magnetic order in half, and typically differed by a factor of two in the rest."}, "notes": ["The remaining notes are on the crystal's structure and ground state.", "r²SCAN puts the magnetic metals Cr, Fe and Co too low in energy beside many of their compounds, so one that has been made can seem unstable, most of all where that element is among its competing phases.", "r²SCAN can give a metal moments that are too large, or that the real one lacks, and can choose the wrong order."], "values": {"log_moment_slope_with_log_volume": 1.75, "hydrostatic_bulk_modulus_GPa": 55.1}, "structure": {"cell": {"a": 10.863, "b": 3.966, "c": 11.705, "beta": 118.31}, "sites": [["La", "4i", 0.0628, 0, 0.357], ["La", "4i", 0.2047, 0, 0.1165], ["Co", "4i", 0.2554, 0, 0.6828], ["Cu", "4i", 0.3776, 0, 0.4185], ["Cu", "4i", 0.499, 0, 0.1137]], "relaxed_in": "r²SCAN", "starting_structure": "a calculated one from the Alexandria database"}, "ground_state": {"method": "r²SCAN", "program": "dft", "energy_above_hull_meV_per_atom": 92, "magnetic_order": "antiferromagnetic"}, "notes_on_the_results": {"notes": ["With 2% less and more volume (steps of 0.02 in ln V), and the shape and atoms relaxed, in the same magnetic order, the pressure changes by +1.15 and −1.06 GPa, which is a bulk modulus of 55.1 GPa. Each 1% of volume changes a by 0.29%, b by 0.39% and c by 0.39%, and the angles too.", "The integral of the spin density's size, which is 0.45 μB per atom, changes by −3.53% when squeezed and by +3.46% when stretched, so d ln m/d ln V is 1.75."]}, "run_times": {"this_property": ["r²SCAN relaxation in a fixed cell, 7 runs (20 atoms, 240 k-points, spin-polarised): from 91 s (2 steps) to 5.4 min (3 steps) on 16 vCPUs, summing to 28 min."]}}